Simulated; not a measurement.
{"formula": "Y2O3", "space_group": "Ia-3", "property": "relaxed structure and ground state", "method": {"name": "PBEsol", "program": "dft", "in_general": "The crystal is relaxed with density functional theory in a plane-wave PAW code, using PBEsol, a GGA functional, with spin. DFT starts from a learned potential's guess (PET-MAD or PET-OMat) where that lies near the starting structure, and from the starting structure too where the guess goes far. A few collinear magnetic orders are tried wherever a moment survives, and the relaxation keeps the starting symmetry unless such an order lowers it. All this is at 0 K, for perfectly ordered crystals, without zero-point energy, spin–orbit coupling, a Hubbard U or long-range dispersion forces."}, "values": {"volume_Å3_per_atom": 14.65, "density_g_per_cm3": 5.12, "formation_energy_eV_per_atom": -3.656, "band_gap_eV": 4.12, "least_direct_gap_eV": 4.14, "magnetic_order": "none"}, "structure": {"cell": {"a": 10.544}, "sites": [["Y", "8a", 0, 0, 0], ["Y", "24d", 0.2828, 0, 0.25], ["O", "48e", 0.0985, 0.1407, 0.6298]], "relaxed_in": "PBEsol", "starting_structure": "a measured one from the Crystallography Open Database", "before_relaxation": {"space_group": "Ia-3", "cell": {"a": 10.604}, "sites": [["Y", "8a", 0, 0, 0], ["Y", "24d", 0.2824, 0, 0.25], ["O", "48e", 0.0985, 0.1405, 0.6306]]}}, "measured": ["Measured at 295 K: a = 10.604 Å (Ferreira et al., Journal of Synchrotron Radiation, 2005; COD 1513300). The relaxed volume is 1.7% smaller. In the measured cell, the relaxed fractional coordinates put every atom within 0.01 Å of its measured place."], "notes_on_the_results": {"notes": ["Relaxed Y₂O₃: space group Ia-3, 40 atoms in the primitive cell, 14.65 Å³ per atom, 5.12 g/cm³", "Neighbours: Y1 has 6 O at 2.27 Å [YO₆ octahedron, angles 80 to 100°]. Y2 has 6 O (2 at 2.24, 2 at 2.25 and 2 at 2.32 Å). O has 4 Y at 2.24 to 2.32 Å. The shortest Y–Y distance is 3.49 Å.", "Formation energy: −3.656 eV per atom, from hcp Y (space group P6_3/mmc) and O₂ molecules.", "Magnetism: no moments survive from a start with parallel spins.", "Band gap (PBEsol): 4.12 eV, indirect, from a point near k = (0.5, 0, 0) to Γ. At their nearest, the two edges' k-points lie 0.30 Å⁻¹ apart. The least direct gap is 4.14 eV, at Γ. Here k is in the reciprocal axes of the conventional cell."]}, "run_times": {"this_calculation": ["The learned potential PET-MAD, first guess at the structure, which DFT may not use (40 atoms): 13 s on 4 vCPUs (AMD EPYC).", "PBEsol single point, 2 runs (40 atoms): 14 s (4×4×4 k-mesh) and 28 s (3×3×3 k-mesh, spin-polarised) on 4 vCPUs (AMD EPYC).", "PBEsol relaxation (40 atoms, 3×3×3 k-mesh, 6 steps): 20 s on 16 vCPUs (AMD EPYC).", "PBEsol single point with band energies (40 atoms, 3×3×3 k-mesh, bands at 26 k-points): 10 s on 16 vCPUs (AMD EPYC).", "PBEsol single point with band energies (40 atoms, 3×3×3 k-mesh, bands at 12 k-points): 21 s on 4 vCPUs (AMD EPYC).", "Together these used 13 vCPU-minutes."]}}